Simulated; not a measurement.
{"formula": "NbV2Sn", "space_group": "Ama2", "property": "relaxed structure and formation energy", "method": {"name": "r²SCAN", "program": "dft", "known_error": "On magnetic metals in our tests, it missed measured formation enthalpies by 0.08 eV per atom and volumes by 2% on average. Its competing phases and elements may have used any of our builds. Put on one zero, their energies agreed within 0.13 meV per atom in nine of ten, but about one magnetic run in fifty ended in another state."}, "notes": ["A learned potential took the relaxation's first steps, and DFT finished it. No distortion of lower symmetry was looked for, except any that an order of spins or orbitals brings, so the crystal may be unstable against one.", "The values with spin–orbit coupling rest on a further run, with no atom moved and the spins started along c. All the others leave it out.", "The hull is built from a list of measured and predicted phases of these elements, in the same method. Most of those were relaxed by a learned potential and then loosely by DFT, which in a few left the potential's cell as it was.", "In our tests the cohesive energies of 22 transition metals missed by 0.4 eV per atom on average, and a compound carries its elements' errors in proportion.", "The states at the Fermi level are averaged over about 0.1 eV.", "A label such as V1 counts that element's sites, in the structure's order.", "The formation energy is relative to bcc Nb, bcc V and grey Sn.", "Our list of phases has no other structure of this formula, so none was compared.", "r²SCAN puts grey tin, the reference for Sn, about 0.1 eV per atom too far below white tin, the metal (against the real difference in Mehl et al., arXiv:2010.07168). So a metal's formation energy can be about 0.1 eV too high for each Sn atom, as our fit to measured intermetallics also finds, with a wide scatter. That changes its energy above the hull only where elemental Sn is a competing phase.", "r²SCAN can give a metal moments that are too large, or that the real one lacks, and can choose the wrong order."], "caution": "Some of these results are doubtful; see the notes after them.", "values": {"formation_energy_eV_per_atom": -0.129, "energy_above_hull_meV_per_atom": 44, "cohesive_energy_eV_per_atom": 4.89, "band_gap_eV": 0.0, "states_at_fermi_level_per_eV_per_atom": 0.75, "unenhanced_sommerfeld_coefficient_mJ_per_K2_per_mol_of_atoms": 1.78, "density_g_per_cm3": 7.79, "volume_Å3_per_atom": 16.71, "magnetic_order": "ferrimagnetic", "kind_of_order_is_decided_in_this_method": true, "net_moment_μB_per_formula_unit": 1.01, "formation_energy_with_spin_orbit_eV_per_atom": -0.129, "band_gap_with_spin_orbit_eV": 0.0, "states_at_fermi_level_with_spin_orbit_per_eV_per_atom": 0.76, "dimensions_of_bonding": 3, "is_polar": true, "nearest_neighbours_Å": {"Nb–V": 2.55, "V–V": 2.55, "V–Sn": 2.82}, "neighbours": {"Nb": "8 V (2 at 2.55 to 2.57 and 6 at 3.05 to 3.17 Å), 4 Sn (1 at 2.87, 2 at 2.89 and 1 at 2.91 Å) and 2 Nb at 3.10 Å", "V1": "6 V (2 at 2.55, 2 at 3.03 and 2 at 3.29 Å), 4 Sn (2 at 2.85 and 2 at 2.87 Å) and 4 Nb (2 at 3.05 and 2 at 3.17 Å)", "V2": "4 Nb (1 at 2.55, 1 at 2.57 and 2 at 3.11 Å), 4 Sn (1 at 2.82, 1 at 2.83 and 2 at 2.84 Å) and 6 V (2 at 3.03, 2 at 3.18 and 2 at 3.29 Å)", "Sn": "8 V at 2.82 to 2.87 Å and 4 Nb (1 at 2.87, 2 at 2.89 and 1 at 2.91 Å) [icosahedron]"}, "lowest_mixture_of_other_formulas": [{"formula": "V3Sn", "space_group": "Pm-3n", "share_of_atoms": 0.667, "formation_energy_eV_per_atom": -0.147, "structure_is_from": "the Materials Project"}, {"formula": "Nb3Sn", "space_group": "Pm-3n", "share_of_atoms": 0.333, "formation_energy_eV_per_atom": -0.226, "structure_is_from": "the Materials Project"}], "energy_above_that_mixture_meV_per_atom": 44}, "structure": {"cell": {"a": 5.103, "b": 7.195, "c": 7.282}, "sites": [["Nb", "4b", 0.25, 0.122, 0], ["V", "4a", 0, 0, 0.3615], ["V", "4b", 0.25, 0.3678, 0.2568], ["Sn", "4b", 0.25, 0.237, 0.6221]], "relaxed_in": "r²SCAN", "before_relaxation": {"source": "a calculated one from the Open Quantum Materials Database", "space_group": "Ama2", "cell": {"a": 5.088, "b": 6.964, "c": 7.443}, "sites": [["Nb", "4b", 0.25, 0.1286, 0], ["V", "4a", 0, 0, 0.3572], ["V", "4b", 0.25, 0.3537, 0.2668], ["Sn", "4b", 0.25, 0.2286, 0.625]]}}, "notes_on_the_results": {"notes": ["In its magnetic order, a distortion strains the crystal by up to 0.3% and shifts atoms by up to 0.05 Å, which is averaged out in the structure that is given."]}, "run_times": {"relaxation_and_ground_state": ["The learned potential PET-OMat, first guess at the structure, which DFT may not use (8 atoms): 7 s on 4 vCPUs (AMD EPYC).", "r²SCAN single point, 8 runs (8 atoms): from 16 s (360 k-points, light settings) to 1.9 min (320 k-points, spin-polarised, light settings) on 4 vCPUs (AMD EPYC), summing to 5.6 min.", "r²SCAN single point, 18 runs (spin-polarised): from 13 s (8 atoms, 360 k-points, light settings) to 2.4 min (16 atoms, 192 k-points, light settings) on 16 vCPUs (AMD EPYC), summing to 11 min.", "r²SCAN relaxation, 4 runs (spin-polarised): from 26 s (8 atoms, 288 k-points, 6 steps) to 73 s (16 atoms, 144 k-points, 7 steps) on 16 vCPUs (AMD EPYC), summing to 2.6 min.", "r²SCAN single point (16 atoms, 180 k-points, spin-polarised, light settings): 2.2 min on 16 vCPUs (AMD EPYC).", "r²SCAN single point (8 atoms, 96 k-points, spin-polarised): 4.6 min on 4 vCPUs (AMD EPYC).", "r²SCAN single point with band energies (8 atoms, 640 k-points, bands at 438 k-points, spin-polarised): 62 s on 16 vCPUs (AMD EPYC).", "r²SCAN single point with density of states (8 atoms, 128 k-points, 1,024-point k-mesh for the density of states, spin-polarised): 20 s on 16 vCPUs (AMD EPYC).", "r²SCAN+SOC single point with density of states (8 atoms, 128 k-points, 1,024-point k-mesh for the density of states): 78 s on 16 vCPUs (AMD EPYC).", "Together these used 5.6 vCPU-hours."]}}